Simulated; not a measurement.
{"title": "Electromigration barriers: the Rh adatom on RhSi(011)", "crystal": {"formula": "RhSi", "structure": "MnP type", "space group": "Pnma (62)", "r²SCAN conventional cell's edges in Å, and its angles": [5.544, 3.09, 6.379, 90.0, 90.0, 90.0]}, "face": "An ideal cut, bare and relaxed, with no search for a reconstruction or segregation. It has Si outermost. Of this plane's 4 ideal cuts it's the lowest in r²SCAN, at the exact composition. Of the 5 densest lattice planes that were compared, this has the lowest r²SCAN surface energy, as the mean of a cut's two sides. Those cuts are all between whole layers. A face with only part of its top layer wasn't among them, and can be lower.", "method": "Plane-wave PAW DFT, in a periodic slab of 112 atoms, 8.8 Å thick, with its lowest layers held, about 15 Å of vacuum and a dipole correction, at the perfect crystal's lattice at 0 K, with no spin–orbit coupling or zero-point energy. The learned potential PET-MAD proposed the starting structures, and gives none of the values. Structures and vibrations are r²SCAN's, without spin, with 0.25 eV of Gaussian smearing and k-points about 0.24 Å⁻¹ apart. Energies are single points on an interpolated mesh that is twice as fine, extrapolated from 0.15 eV of smearing to none, each with a search for lower electronic and magnetic states at 0.24 Å⁻¹. PBEsol and RPBE take those structures, scaled to their own volumes of the crystal. The smooth cutoff's middle is 450 eV in r²SCAN and 360 eV in the others. The vibrations of the saddle of hop 1, the saddle of hop 3 and the saddle of hop 5 were run separately, in 33 minutes on an H100, and aren't among its listed runs.", "lab_check": "This method missed its lab check. The main method differed from 11 measured barriers of a metal's own adatom, on faces of Al, Cu, Ir, Rh and W, by 22% on average (9 too high), and gave no value for 1 more. Our limit for passing is 20%. Vacancies, formation energies and compounds' faces are unchecked.", "our_tests": "In r²SCAN, on pure metals, larger slabs moved 47 defects' easiest barriers on average by 5% of their mean size (0.29 eV at most, and 8 by over 10%), their formation energies by 10% (0.22 eV, and 22), and 39 activation energies by 4% (0.28 eV, and 7). Denser k-points moved barriers and activation energies by under 1% on average, and δD's prefactor by up to twofold. Compounds' faces weren't tested so. A search can miss a lower form or route. ", "about": "As this defect travels it carries 1 Rh atom with it. A migration barrier is the highest saddle of the lowest route found on which the defect advances without end, over the lowest form that has the same atoms, which needn't lie on that route. How much it carries depends on its number too, so the activation energy adds its formation energy, with atoms taken from or given to the bulk. That is an effective energy at 300 °C, with the chemical potentials that the bulk's single defects set at the exact composition. δD is its number per area in equilibrium, with its vibrations' entropy, times its diffusion coefficient and an atom's volume, on a terrace with no steps or thermal expansion. Neither δD nor the activation energy is given where it forms for under 0.15 eV in this slab, since a face with so cheap a defect wouldn't stay as it was cut. Rates are from classical harmonic transition-state theory, with the forms in equilibrium with each other, and are poor for barriers under about 0.15 eV. All methods use r²SCAN's vibrations of all the free atoms, in which any mode under 0.6 THz counts as that, but for a saddle's unstable one. Diffusion is that of a walk on the listed hops. A hop with no prefactor of its own takes that of r²SCAN's limiting one, and a form with no vibrations of its own takes the entropy of r²SCAN's lowest. The walk's count of parallel paths can be threefold off. The temperatures stand for a working chip, an accelerated test and the hottest step in making its wiring, at zero pressure. The current's force isn't calculated here. Lengths are in Å, volumes in Å³, charges in e and moments in μB. Bader charges are rough, and are left out where the program found their basins unstable.", "search": {"about": "The potential tried the extra atom's hops, alone and in exchange with a neighbour. The defect could have at most two further misplaced atoms or empty sites, within about 5 Å, and no deeper than 1.6 Å. It sought no saddle over 7 eV. r²SCAN screened the likely hops by single points, and refined the lowest routes by climbing-image elastic bands.", "on the potential": {"forms": 13, "elastic bands": 200}, "in r²SCAN": {"single points": 23, "relaxations": 3, "elastic bands": 5}}, "supercell": [[11.0889, -7.0875, 0.0], [11.0889, 7.0875, 0.0], [0.0, 0.0, 24.0]], "top layers of the clean face, in r²SCAN": {"Si": {"mean Bader charge": 0.75}, "Rh": {"mean Bader charge": -0.89}}, "forms, with energies over each method's lowest": [{"form": 1, "energy, eV": {"r²SCAN": 0.0, "PBEsol": 0.0, "RPBE": 0.0}, "in r²SCAN": {"parts": [{"part": "Rh adatom", "height over the top": 0.9, "straight beneath": "Si, 2.3 down", "neighbours": {"Si": "1 at 2.21, 1 at 2.35", "Rh": "1 at 2.64, 1 at 2.75, 1 at 2.84, 1 at 2.91"}, "Bader charge": -0.72}], "structure": {"elements, in order": "Si24Rh24Si32Rh33", "positions": [[12.8421, -4.7042, 7.2214], [12.1079, -1.1604, 7.2214], [14.8801, -3.3778, 8.2954], [4.5255, 0.166, 8.2954], [12.8421, -3.3572, 10.0021], [1.019, 0.1865, 10.0021], [7.2977, 2.3833, 7.2214], [17.6524, -1.1604, 7.2214], [9.3356, 3.7097, 8.2954], [10.0699, 0.166, 8.2954], [7.2977, 3.7303, 10.0021], [6.5635, 0.1865, 10.0021], [12.8421, 2.3833, 7.2214], [12.1079, 5.9271, 7.2214], [14.8801, 3.7097, 8.2954], [15.6144, 0.166, 8.2954], [12.8421, 3.7303, 10.0021], [12.1079, 0.1865, 10.0021], [18.3866, 2.3833, 7.2214], [6.5635, -1.1604, 7.2214], [9.3356, -3.3778, 8.2954], [21.1588, 0.166, 8.2954], [7.2977, -3.3572, 10.0021], [17.6524, 0.1865, 10.0021], [11.0774, -3.215, 6.5], [2.7837, 0.3287, 6.5], [13.8496, -1.3232, 9.0168], [11.1004, -4.867, 9.0168], [11.0774, -1.868, 9.2807], [2.7837, 1.6757, 9.2807], [16.6219, -3.215, 6.5], [8.3282, 0.3287, 6.5], [19.3941, -1.3232, 9.0168], [5.556, 2.2206, 9.0168], [16.6219, -1.868, 9.2807], [8.3282, 1.6757, 9.2807], [11.0774, 3.8725, 6.5], [13.8726, 0.3287, 6.5], [2.7607, -1.3232, 9.0168], [11.1004, 2.2206, 9.0168], [11.0774, 5.2195, 9.2807], [13.8726, 1.6757, 9.2807], [5.533, -3.215, 6.5], [19.4171, 0.3287, 6.5], [8.3052, -1.3232, 9.0168], [16.6449, 2.2206, 9.0168], [5.533, -1.868, 9.2807], [19.4171, 1.6757, 9.2807], [14.8831, -1.9932, 11.096], [4.5168, 1.565, 11.1118], [12.82, -1.9449, 12.8127], [12.0945, -5.5054, 12.7891], [14.9533, -0.4967, 13.8674], [15.5655, -4.0782, 13.9462], [12.6772, -0.4682, 15.5851], [12.1177, -4.0073, 15.3088], [9.3411, 5.1038, 11.1131], [10.0672, 1.5629, 11.1107], [18.4019, -1.9691, 12.8037], [6.5687, 1.5734, 12.7881], [20.4759, -0.4899, 13.9932], [10.0052, 3.0717, 13.9825], [18.3572, -0.4627, 15.3472], [6.5749, 3.0569, 15.3212], [3.791, -1.9833, 11.1114], [15.6118, 1.5639, 11.1049], [12.8324, 5.1257, 12.8012], [12.1062, 1.5777, 12.8018], [3.8514, -0.495, 13.9731], [15.5501, 3.0641, 13.9607], [1.7486, -0.4688, 15.3161], [12.1158, 3.0551, 15.3055], [9.3379, -1.9866, 11.1095], [10.0617, -5.5271, 11.1136], [7.2932, -1.9649, 12.7929], [17.6444, 1.5776, 12.7965], [9.3906, -0.5016, 13.9601], [10.0045, -4.0349, 13.9833], [7.3018, -0.4704, 15.3129], [6.5586, -3.9978, 15.3288], [2.7626, 0.0667, 11.8417], [11.0909, -3.4783, 11.8439], [11.0778, -0.4709, 12.0197], [13.863, -3.9875, 12.055], [2.6847, 1.5571, 14.5538], [11.1819, -1.9637, 14.583], [11.0644, -6.066, 14.8234], [13.9396, -2.5801, 14.7898], [8.309, 0.0614, 11.8327], [16.6421, -3.4773, 11.8478], [16.622, -0.4852, 12.0217], [8.3265, 3.0701, 12.0218], [8.2393, 1.5725, 14.5601], [16.6974, -2.0072, 14.5813], [5.5271, 1.0117, 14.8211], [8.3264, 4.5715, 14.8496], [13.8549, 0.0605, 11.831], [11.0969, 3.6052, 11.8393], [11.0761, 6.6152, 12.0275], [13.8693, 3.0726, 12.0385], [13.797, 1.5572, 14.5558], [11.1648, 5.1172, 14.5857], [11.0499, 1.0068, 14.8083], [13.8782, 4.5628, 14.8246], [19.3946, 0.058, 11.8452], [5.5476, -3.4833, 11.8328], [5.5329, -0.4731, 12.0246], [8.3211, -4.0151, 12.0274], [19.3118, 1.5699, 14.5665], [5.6217, -1.9699, 14.5707], [16.6122, 1.0514, 14.8855], [8.3346, -2.5295, 14.8211], [3.7064, 6.5621, 16.2082]]}}}, {"form": 2, "energy, eV": {"r²SCAN": 0.35, "PBEsol": 0.45, "RPBE": 0.22}, "in r²SCAN": {"parts": [{"part": "Rh adatom", "height over the top": 1.6, "straight beneath": "no atom", "neighbours": {"Si": "2 at 2.30", "Rh": "1 at 2.68, 1 at 2.89"}, "moment": 0.28}]}}, {"form": 3, "energy, eV": {"r²SCAN": 1.44, "PBEsol": 1.65, "RPBE": 1.29}, "in r²SCAN": {"parts": [{"part": "Rh adatom", "height over the top": 1.51, "straight beneath": "no atom", "neighbours": {"Si": "1 at 2.20, 2 at 2.48", "Rh": "1 at 2.59"}}], "other atoms far off any site, with that distance": [["Si", 1.6]]}}], "hops, with energies likewise": [{"hop": 1, "from form": 1, "to form": 2, "moves": ["Rh goes 3.36 Å"], "saddle, eV": {"r²SCAN": 1.06, "PBEsol": 1.05, "RPBE": 0.95}, "r²SCAN Vineyard prefactor from form 1, THz": 2.9}, {"hop": 2, "from form": 2, "to form": 1, "moves": ["Rh goes 2.79 Å"], "saddle, eV": {"r²SCAN": 1.15, "PBEsol": 1.26, "RPBE": 1.03}, "r²SCAN Vineyard prefactor from form 1, THz": 6.6}, {"hop": 3, "from form": 3, "to form": 2, "moves": ["Si goes 1.6 Å, from off the sites to Si's site", "Rh goes 1.28 Å"], "saddle, eV": {"r²SCAN": 1.52, "PBEsol": 1.72, "RPBE": 1.36}, "r²SCAN Vineyard prefactor from form 1, THz": 14.0}, {"hop": 4, "from form": 2, "to form": 1, "moves": ["Rh goes 3.25 Å"], "saddle, eV": {"r²SCAN": 1.47, "PBEsol": 1.63, "RPBE": 1.31}, "r²SCAN Vineyard prefactor from form 1, THz": 3.4}, {"hop": 5, "from form": 1, "to form": 3, "moves": ["Rh goes 2.16 Å", "Si goes 1.7 Å, from Si's site to off the sites"], "saddle, eV": {"r²SCAN": 1.53, "PBEsol": 1.75, "RPBE": 1.36}, "r²SCAN Vineyard prefactor from form 1, THz": 8.2}], "directions": {"along [100]": {"the hops in one period of r²SCAN's route, each in some orientation and sense": [4, 1], "limiting hop": {"r²SCAN": 4, "PBEsol": 4, "RPBE": 4}, "migration barrier, eV": {"r²SCAN": 1.47, "PBEsol": 1.63, "RPBE": 1.31, "spread": "0.32 eV, or 22% of their mean size"}, "activation energy, with its formation, eV": {"r²SCAN": 2.88, "PBEsol": 3.03, "RPBE": 2.59, "spread": "0.44 eV, or 16% of their mean size"}, "rates": {"r²SCAN unstable mode, i THz": 2.5, "r²SCAN Vineyard prefactor from form 1, in the fixed cell, THz": 3.4, "log10 of the passages over one such saddle each way, per second, over the number of defects in the lowest form": {"100 °C": {"r²SCAN": -7.3, "PBEsol": -9.4, "RPBE": -5.2, "spread": 4.2}, "300 °C": {"r²SCAN": -0.4, "PBEsol": -1.8, "RPBE": 1.0, "spread": 2.8}, "400 °C": {"r²SCAN": 1.5, "PBEsol": 0.4, "RPBE": 2.7, "spread": 2.3}}}, "log10 of the defect's own diffusion coefficient at 300 °C, in cm²/s": {"r²SCAN": -14.7, "PBEsol": -16.2, "RPBE": -13.3}, "log10 of δD, in cm³/s": {"100 °C": {"r²SCAN": -48.0, "PBEsol": -50.1, "RPBE": -44.1, "spread": 6.0}, "300 °C": {"r²SCAN": -34.4, "PBEsol": -35.8, "RPBE": -31.8, "spread": 4.0}, "400 °C": {"r²SCAN": -30.6, "PBEsol": -31.8, "RPBE": -28.4, "spread": 3.4}}, "limiting saddle, in r²SCAN": {"moving atoms": [{"element": "Rh", "off the straight line": 0.62, "neighbours": {"Si": "1 at 2.16, 2 at 3.30", "Rh": "1 at 2.49"}, "Bader charge": -0.47, "moment": 0.73}], "structure": {"elements, in order": "Si24Rh24Si32Rh33", "positions": [[12.8421, -4.7042, 7.2214], [12.1079, -1.1604, 7.2214], [14.8801, -3.3778, 8.2954], [4.5255, 0.166, 8.2954], [12.8421, -3.3572, 10.0021], [1.019, 0.1865, 10.0021], [7.2977, 2.3833, 7.2214], [17.6524, -1.1604, 7.2214], [9.3356, 3.7097, 8.2954], [10.0699, 0.166, 8.2954], [7.2977, 3.7303, 10.0021], [6.5635, 0.1865, 10.0021], [12.8421, 2.3833, 7.2214], [12.1079, 5.9271, 7.2214], [14.8801, 3.7097, 8.2954], [15.6144, 0.166, 8.2954], [12.8421, 3.7303, 10.0021], [12.1079, 0.1865, 10.0021], [18.3866, 2.3833, 7.2214], [6.5635, -1.1604, 7.2214], [9.3356, -3.3778, 8.2954], [21.1588, 0.166, 8.2954], [7.2977, -3.3572, 10.0021], [17.6524, 0.1865, 10.0021], [11.0774, -3.215, 6.5], [2.7837, 0.3287, 6.5], [13.8496, -1.3232, 9.0168], [11.1004, -4.867, 9.0168], [11.0774, -1.868, 9.2807], [2.7837, 1.6757, 9.2807], [16.6219, -3.215, 6.5], [8.3282, 0.3287, 6.5], [19.3941, -1.3232, 9.0168], [5.556, 2.2206, 9.0168], [16.6219, -1.868, 9.2807], [8.3282, 1.6757, 9.2807], [11.0774, 3.8725, 6.5], [13.8726, 0.3287, 6.5], [2.7607, -1.3232, 9.0168], [11.1004, 2.2206, 9.0168], [11.0774, 5.2195, 9.2807], [13.8726, 1.6757, 9.2807], [5.533, -3.215, 6.5], [19.4171, 0.3287, 6.5], [8.3052, -1.3232, 9.0168], [16.6449, 2.2206, 9.0168], [5.533, -1.868, 9.2807], [19.4171, 1.6757, 9.2807], [14.8937, -1.983, 11.1009], [4.5246, 1.546, 11.108], [12.8046, -1.9322, 12.7404], [12.0981, -5.5135, 12.8113], [14.9135, -0.517, 13.9718], [15.6045, -4.1123, 13.9221], [12.8037, -0.4449, 15.477], [12.1504, -3.9959, 15.3955], [9.3388, 5.1007, 11.1152], [10.0584, 1.5626, 11.1039], [18.384, -1.9753, 12.8101], [6.5803, 1.5621, 12.7888], [20.4985, -0.4893, 13.9878], [10.0079, 3.0578, 13.9776], [18.3826, -0.4766, 15.3041], [6.5819, 3.055, 15.3214], [3.796, -1.9863, 11.1115], [15.6155, 1.5554, 11.1089], [12.8415, 5.1158, 12.7997], [12.1071, 1.5775, 12.7744], [3.8612, -0.5141, 13.9795], [15.5527, 3.0438, 13.971], [1.7557, -0.4842, 15.3161], [12.1086, 3.0475, 15.3163], [9.3335, -1.9981, 11.106], [10.0646, -5.5392, 11.113], [7.2983, -1.9735, 12.7928], [17.656, 1.5751, 12.7912], [9.3989, -0.5161, 13.9633], [10.036, -4.0433, 13.995], [7.3129, -0.4919, 15.31], [6.5607, -4.0329, 15.3067], [2.7646, 0.0582, 11.8448], [11.0959, -3.493, 11.8352], [11.063, -0.4745, 12.0103], [13.8787, -4.0086, 12.0362], [2.6963, 1.5275, 14.5525], [11.2002, -1.976, 14.5472], [11.0781, -6.0579, 14.8552], [13.9422, -2.6531, 14.6299], [8.3068, 0.0537, 11.8285], [16.6466, -3.4934, 11.8192], [16.621, -0.4843, 12.0315], [8.3273, 3.0669, 12.0246], [8.2514, 1.5557, 14.5635], [16.7016, -1.9974, 14.5973], [5.5447, 0.9953, 14.8237], [8.3348, 4.5542, 14.837], [13.8495, 0.0676, 11.8204], [11.0965, 3.6012, 11.8382], [11.0805, 6.6092, 12.027], [13.8728, 3.0714, 12.0155], [13.7805, 1.5475, 14.5236], [11.1706, 5.1085, 14.5778], [11.0666, 0.9981, 14.7855], [13.8791, 4.5385, 14.8272], [19.3968, 0.0542, 11.8441], [5.5535, -3.4893, 11.8341], [5.535, -0.4834, 12.0236], [8.3301, -4.0226, 12.0242], [19.3288, 1.5642, 14.5689], [5.6298, -1.9873, 14.5721], [16.6057, 0.9932, 14.8074], [8.3441, -2.5469, 14.8136], [2.8073, 5.4442, 16.9087]]}}}, "across [100]": {"the hops in one period of r²SCAN's route, each in some orientation and sense": [2, 1, 2, 1], "limiting hop": {"r²SCAN": 2, "PBEsol": 2, "RPBE": 2}, "migration barrier, eV": {"r²SCAN": 1.15, "PBEsol": 1.26, "RPBE": 1.03, "spread": "0.23 eV, or 20% of their mean size"}, "activation energy, with its formation, eV": {"r²SCAN": 2.56, "PBEsol": 2.67, "RPBE": 2.31, "spread": "0.35 eV, or 14% of their mean size"}, "rates": {"r²SCAN unstable mode, i THz": 2.3, "r²SCAN Vineyard prefactor from form 1, in the fixed cell, THz": 6.6, "log10 of the passages over one such saddle each way, per second, over the number of defects in the lowest form": {"100 °C": {"r²SCAN": -2.7, "PBEsol": -4.2, "RPBE": -1.1, "spread": 3.1}, "300 °C": {"r²SCAN": 2.7, "PBEsol": 1.7, "RPBE": 3.7, "spread": 2.0}, "400 °C": {"r²SCAN": 4.2, "PBEsol": 3.4, "RPBE": 5.1, "spread": 1.7}}}, "log10 of the defect's own diffusion coefficient at 300 °C, in cm²/s": {"r²SCAN": -12.3, "PBEsol": -13.2, "RPBE": -11.3}, "log10 of δD, in cm³/s": {"100 °C": {"r²SCAN": -44.0, "PBEsol": -45.4, "RPBE": -40.6, "spread": 4.8}, "300 °C": {"r²SCAN": -32.0, "PBEsol": -32.8, "RPBE": -29.8, "spread": 3.0}, "400 °C": {"r²SCAN": -28.7, "PBEsol": -29.3, "RPBE": -26.8, "spread": 2.5}}, "limiting saddle, in r²SCAN": {"moving atoms": [{"element": "Rh", "off the straight line": 0.5, "neighbours": {"Si": "1 at 2.19, 1 at 3.13", "Rh": "1 at 2.54, 1 at 3.05"}, "Bader charge": -0.42, "moment": 0.81}], "structure": {"elements, in order": "Si24Rh24Si32Rh33", "positions": [[12.8421, -4.7042, 7.2214], [12.1079, -1.1604, 7.2214], [14.8801, -3.3778, 8.2954], [4.5255, 0.166, 8.2954], [12.8421, -3.3572, 10.0021], [1.019, 0.1865, 10.0021], [7.2977, 2.3833, 7.2214], [17.6524, -1.1604, 7.2214], [9.3356, 3.7097, 8.2954], [10.0699, 0.166, 8.2954], [7.2977, 3.7303, 10.0021], [6.5635, 0.1865, 10.0021], [12.8421, 2.3833, 7.2214], [12.1079, 5.9271, 7.2214], [14.8801, 3.7097, 8.2954], [15.6144, 0.166, 8.2954], [12.8421, 3.7303, 10.0021], [12.1079, 0.1865, 10.0021], [18.3866, 2.3833, 7.2214], [6.5635, -1.1604, 7.2214], [9.3356, -3.3778, 8.2954], [21.1588, 0.166, 8.2954], [7.2977, -3.3572, 10.0021], [17.6524, 0.1865, 10.0021], [11.0774, -3.215, 6.5], [2.7837, 0.3287, 6.5], [13.8496, -1.3232, 9.0168], [11.1004, -4.867, 9.0168], [11.0774, -1.868, 9.2807], [2.7837, 1.6757, 9.2807], [16.6219, -3.215, 6.5], [8.3282, 0.3287, 6.5], [19.3941, -1.3232, 9.0168], [5.556, 2.2206, 9.0168], [16.6219, -1.868, 9.2807], [8.3282, 1.6757, 9.2807], [11.0774, 3.8725, 6.5], [13.8726, 0.3287, 6.5], [2.7607, -1.3232, 9.0168], [11.1004, 2.2206, 9.0168], [11.0774, 5.2195, 9.2807], [13.8726, 1.6757, 9.2807], [5.533, -3.215, 6.5], [19.4171, 0.3287, 6.5], [8.3052, -1.3232, 9.0168], [16.6449, 2.2206, 9.0168], [5.533, -1.868, 9.2807], [19.4171, 1.6757, 9.2807], [14.8976, -1.9885, 11.103], [4.5231, 1.5446, 11.1108], [12.865, -1.9602, 12.7372], [12.1165, -5.5047, 12.8019], [14.9105, -0.5203, 13.9958], [15.5474, -4.062, 13.9693], [12.7839, -0.5657, 15.3642], [12.1126, -4.0634, 15.5406], [9.3437, 5.0951, 11.1133], [10.066, 1.5536, 11.1017], [18.3838, -1.9761, 12.7925], [6.5633, 1.5669, 12.7928], [20.4838, -0.5177, 13.9727], [10.0064, 3.0381, 13.9747], [18.3799, -0.4873, 15.3068], [6.5584, 3.0595, 15.3059], [3.7948, -1.9956, 11.1164], [15.6124, 1.5561, 11.1126], [12.8423, 5.1134, 12.7975], [12.1112, 1.5568, 12.8037], [3.8542, -0.5043, 13.9831], [15.5445, 3.0257, 13.988], [1.7491, -0.4842, 15.3178], [12.1108, 3.0476, 15.3159], [9.3341, -1.9995, 11.1078], [10.0649, -5.5391, 11.1107], [7.3039, -1.979, 12.8092], [17.6505, 1.5709, 12.7976], [9.3813, -0.482, 13.9187], [10.0359, -4.0722, 13.9846], [7.3121, -0.487, 15.3322], [6.5792, -4.0242, 15.3063], [2.7629, 0.0495, 11.8386], [11.0953, -3.4933, 11.814], [11.0709, -0.4695, 11.978], [13.8793, -4.0313, 12.0148], [2.6792, 1.5492, 14.5726], [11.1208, -1.9778, 14.3469], [11.0611, -6.0961, 14.7951], [13.8434, -2.5855, 14.7645], [8.2997, 0.0498, 11.8181], [16.6435, -3.4927, 11.8345], [16.6251, -0.4772, 12.0248], [8.3272, 3.0599, 12.0215], [8.2374, 1.5565, 14.5691], [16.7038, -1.9906, 14.5576], [5.5309, 0.9982, 14.8226], [8.3297, 4.5429, 14.823], [13.8578, 0.0572, 11.829], [11.0963, 3.591, 11.842], [11.0777, 6.6108, 12.0304], [13.869, 3.0582, 12.0317], [13.7696, 1.5269, 14.5869], [11.1712, 5.0891, 14.5711], [11.0618, 0.9917, 14.829], [13.8833, 4.5404, 14.823], [19.3976, 0.0509, 11.8354], [5.5508, -3.493, 11.8433], [5.5328, -0.4842, 12.0257], [8.325, -4.0221, 12.0281], [19.329, 1.5551, 14.563], [5.6448, -1.9879, 14.5636], [16.6114, 0.9965, 14.8216], [8.3774, -2.5385, 14.8947], [-0.2853, 4.305, 16.7337]]}}}}, "for reference, copper's adatom on (111), calculated alike": {"migration barrier, eV": {"r²SCAN": 0.05, "PBEsol": 0.05, "RPBE": 0.05}, "activation energy, with its formation, eV": {"r²SCAN": 0.94, "PBEsol": 0.99, "RPBE": 0.75}}, "doubts": ["Some of these results are doubtful; see the notes after them."], "notes_on_the_results": {"doubts": ["Some of its structures, but not all, have moments on the slab's held underside, and their magnetism lowers them by up to 0.01 eV in r²SCAN. So that much of its energies' differences may not be the defect's own.", "The search found other magnetic states, lower by up to 0.07 eV in r²SCAN. Their energies are used, but their structures weren't relaxed again. r²SCAN tends to overstate metals' magnetism."]}, "run_times": ["r²SCAN relaxation of the crystal, and its stresses in each functional, in the DFT code (8 atoms): 112 s on 16 vCPUs (AMD EPYC).", "r²SCAN relaxation of the clean face in the DFT code (28 atoms): 30 s on 16 vCPUs (AMD EPYC).", "r²SCAN relaxation (112 atoms): 63 s on 16 vCPUs (AMD EPYC).", "r²SCAN single point, with a search for lower electronic states, in the DFT code (112 atoms): 885 s on 16 vCPUs (AMD EPYC).", "PBEsol single point, with a search for lower electronic states, in the DFT code (112 atoms): 261 s on 16 vCPUs (AMD EPYC).", "RPBE single point, with a search for lower electronic states, in the DFT code (112 atoms): 346 s on 16 vCPUs (AMD EPYC).", "r²SCAN vibrations in the DFT code, 3 runs (112 to 113 atoms): 81 to 568 s each on one H200.", "search for forms and paths on a learned potential (113 atoms): 1,397 s on 16 vCPUs (AMD EPYC).", "r²SCAN single points on proposed structures in the DFT code, 4 runs (113 atoms): 235 to 310 s each on 16 vCPUs (AMD EPYC, Intel Xeon).", "r²SCAN relaxation, 2 runs (113 atoms): 11 to 13 s each on one H200.", "r²SCAN climbing-image elastic band in the DFT code, 5 runs (113 atoms): 22 to 45 s each on one H200.", "r²SCAN relaxation (113 atoms): 9 s on one H100.", "r²SCAN single point, with a search for lower electronic states, in the DFT code, 6 runs (113 atoms): 35 to 50 s each on one H200.", "PBEsol single point, with a search for lower electronic states, in the DFT code, 8 runs (113 atoms): 17 to 23 s each on one H200.", "RPBE single point, with a search for lower electronic states, in the DFT code, 7 runs (113 atoms): 16 to 22 s each on one H200.", "r²SCAN single point, with a search for lower electronic states, in the DFT code, 2 runs (113 atoms): 44 to 51 s each on one H100.", "r²SCAN vibrations in the DFT code (113 atoms): 614 s on one H100.", "RPBE single point, with a search for lower electronic states, in the DFT code (113 atoms): 19 s on one H100."]}